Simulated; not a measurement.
{"formula": "Y3Pd2Au", "space_group": "P4/mmm", "property": "relaxed structure and formation energy", "method": {"name": "r²SCAN", "program": "dft", "known_error": "On alloys and other crystals with few anions or none in our tests, it missed measured formation enthalpies by 0.05 eV per atom and volumes by 1.5% on average. Its competing phases and elements may have used any of our builds. Put on one zero, their energies agreed within 0.13 meV per atom in nine of ten, but about one magnetic run in fifty ended in another state."}, "notes": ["A learned potential took the relaxation's first steps, and DFT finished it. No distortion of lower symmetry was looked for, except any that an order of spins or orbitals brings, so the crystal may be unstable against one.", "The values with spin–orbit coupling rest on a further run, with no atom moved. All the others leave it out.", "The hull is built from a list of measured and predicted phases of these elements, in the same method. Most of those were relaxed by a learned potential and then loosely by DFT, which in a few left the potential's cell as it was.", "In our tests the cohesive energies of 22 transition metals missed by 0.4 eV per atom on average, and a compound carries its elements' errors in proportion.", "The states at the Fermi level are averaged over about 0.1 eV.", "A label such as Y1 counts that element's sites, in the structure's order.", "The formation energy is relative to hcp Y (ferromagnetic in r²SCAN, unlike the real metal; the moments lower that metal by about 40 meV per Y atom), fcc Pd (ferromagnetic in r²SCAN, unlike the real metal; the moments lower that metal by about 10 meV per Pd atom) and fcc Au."], "caution": "Some of these results are doubtful; see the notes after them.", "structure": {"cell": {"a": 3.523, "c": 10.623}, "sites": [["Y", "1a", 0, 0, 0], ["Y", "2g", 0, 0, 0.3276], ["Pd", "2h", 0.5, 0.5, 0.1633], ["Au", "1d", 0.5, 0.5, 0.5]], "relaxed_in": "r²SCAN", "before_relaxation": {"source": "a calculated one from the Alexandria database", "space_group": "P4/mmm", "cell": {"a": 3.563, "c": 10.576}, "sites": [["Y", "1a", 0, 0, 0], ["Y", "2g", 0, 0, 0.3279], ["Pd", "2h", 0.5, 0.5, 0.1637], ["Au", "1d", 0.5, 0.5, 0.5]]}}, "values": {"formation_energy_eV_per_atom": -0.893, "energy_above_hull_meV_per_atom": 43, "cohesive_energy_eV_per_atom": 4.89, "band_gap_eV": 0.0, "states_at_fermi_level_per_eV_per_atom": 0.61, "unenhanced_sommerfeld_coefficient_mJ_per_K2_per_mol_of_atoms": 1.45, "density_g_per_cm3": 8.52, "volume_Å3_per_atom": 21.97, "magnetic_order": "none", "formation_energy_with_spin_orbit_eV_per_atom": -0.899, "band_gap_with_spin_orbit_eV": 0.0, "states_at_fermi_level_with_spin_orbit_per_eV_per_atom": 0.61, "dimensions_of_bonding": 3, "is_polar": false, "nearest_neighbours_Å": {"Y–Pd": 3.04, "Y–Au": 3.09}, "neighbours": {"Y1": "8 Pd at 3.04 Å and 6 Y (2 at 3.48 and 4 at 3.52 Å)", "Y2": "4 Pd at 3.04 Å, 4 Au at 3.09 Å and 6 Y (1 at 3.48, 4 at 3.52 and 1 at 3.66 Å)", "Pd": "8 Y at 3.04 Å, 5 Pd (1 at 3.47 and 4 at 3.52 Å) and 1 Au at 3.58 Å", "Au": "8 Y at 3.09 Å, 4 Au at 3.52 Å and 2 Pd at 3.58 Å"}, "lowest_mixture_of_other_formulas": [{"formula": "Y2PdAu", "space_group": "P2_1/m", "share_of_atoms": 0.667, "formation_energy_eV_per_atom": -0.942, "structure_is_from": "Alexandria"}, {"formula": "YPd", "space_group": "Cmcm", "share_of_atoms": 0.333, "formation_energy_eV_per_atom": -0.921, "structure_is_from": "the Materials Project"}], "energy_above_that_mixture_meV_per_atom": 43}, "notes_on_the_results": {"notes": ["Another structure of this formula, one built by analogy with a form of Dy₃NiPd₂, in space group P2_1/m, lies 43 meV per atom below the crystal. That structure has a formation energy of −0.936 eV per atom and 22.8 Å³ per atom, and is listed with 12 atoms in its primitive cell. On its own mesh of k-points, that structure's gap is zero in r²SCAN.", "No lower state came from starting with parallel or opposed spins."]}, "run_times": {"relaxation_and_ground_state": ["The learned potential PET-MAD, first guess at the structure, which DFT may not use (6 atoms): 10 s on 4 vCPUs (AMD EPYC).", "r²SCAN single point, 12 runs: from 6 s (6 atoms, 256 k-points, light settings) to 40 s (12 atoms, 128 k-points, spin-polarised, light settings) on 4 vCPUs (Intel Xeon), summing to 3.6 min.", "r²SCAN relaxation (6 atoms, 288 k-points, 5 steps): 21 s on 4 vCPUs (Intel Xeon).", "r²SCAN relaxation (6 atoms, 726 k-points, 5 steps): 5 s on 16 vCPUs (AMD EPYC).", "r²SCAN single point with band energies (6 atoms, 324 k-points, bands at 164 k-points): 23 s on 4 vCPUs (Intel Xeon).", "r²SCAN single point with density of states (6 atoms, 128 k-points, 1,024-point k-mesh for the density of states): 17 s on 4 vCPUs (Intel Xeon).", "r²SCAN+SOC single point with density of states (6 atoms, 128 k-points, 1,024-point k-mesh for the density of states): 8 s on 16 vCPUs (AMD EPYC).", "Together these used 23 vCPU-minutes."]}}